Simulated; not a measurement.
{"formula": "NaIn(SeO4)2", "space_group": "C2/m", "property": "orbital make-up of the electronic states", "method": {"name": "r²SCAN, with Löwdin's projections of the states", "program": "our DFT code", "known_error": "In our tests on 61 crystals, our DFT code and VASP agreed within 0.05 eV on a centre and 1 point on a share nine times in ten, but another choice of orbitals often changes a share by 10 to 60% of itself, and typically moves a centre by 0.1 eV, or by 0.3 for an early metal's d and 0.7 for a metal's p."}, "notes": ["Our DFT code projects the states on free atoms' orbitals, made orthogonal by Löwdin's method, and our own script averages over energy, so counts and shares are approximate.", "A shell's centre is the mean energy of the middle 80% of its filled states, over all its element's atoms, and its marks are the means around their 10% and 90% points. Its count includes its share of the bonds, so a formally empty shell has one too.", "What a shell has below the lowest energy that is counted, as in the 2s bands of N, O and F, is left out, so its count can be short.", "Energies are from the valence-band top, and states are counted down to −12 eV, or −17 for In 5s. A shell may have gaps between its marks, so its centre is a mean and needn't be a level. Weight in a distant band can pull a mark far out, and the centre too.", "The shares of the highest filled and the lowest empty state are means over any states that are degenerate with them. Those within 0.3 eV can differ, since a flatter band nearby can outweigh that state.", "These states are calculated without spin–orbit coupling, which would split In 5p and Se 4p.", "The remaining notes are on the crystal's structure and ground state.", "The gap in r²SCAN is typically 20 to 30% too narrow, by our tests."], "caution": "Some of these results are doubtful; see the notes after them.", "structure": {"cell": {"a": 8.41, "b": 5.579, "c": 7.279, "beta": 90.88}, "sites": [["Na", "2a", 0, 0, 0], ["In", "2c", 0, 0, 0.5], ["Se", "4i", 0.3617, 0, 0.7318], ["O", "4i", 0.2508, 0, 0.5424], ["O", "4i", 0.2696, 0, 0.9231], ["O", "8j", 0.0218, 0.2588, 0.279]], "relaxed_in": "r²SCAN", "starting_structure": "a calculated one, made by putting other elements into a structure from the Materials Project or the Crystallography Open Database and relaxing it with the learned potential PET-OMat"}, "values": {"filled_shells": {"In 5s": {"electrons_per_atom": 0.5, "centre_eV": -6.03, "lower_mark_eV": -9.9, "upper_mark_eV": -2.9}, "In 5p": {"electrons_per_atom": 0.7, "centre_eV": -4.64, "lower_mark_eV": -9.1, "upper_mark_eV": -2.0}, "Se 4p": {"electrons_per_atom": 1.4, "centre_eV": -5.36, "lower_mark_eV": -6.4, "upper_mark_eV": -3.3}, "O 2p": {"electrons_per_atom": 4.9, "centre_eV": -2.27, "lower_mark_eV": -6.0, "upper_mark_eV": -0.5}}, "shares_within_0.3_eV_of_the_valence_band_top_percent": {"O 2p": 98, "Se 4p": 1, "the rest": 1}, "shares_within_0.3_eV_of_the_conduction_band_bottom_percent": {"O 2p": 26, "In 5s": 25, "Se 4p": 2, "In 5p": 1, "the rest": 47}, "shares_of_the_highest_filled_state_percent": {"O 2p": 98, "the rest": 1}, "shares_of_the_lowest_empty_state_percent": {"In 5s": 24, "O 2p": 24, "Se 4p": 2, "the rest": 50}}, "ground_state": {"method": "r²SCAN", "program": "our DFT code", "energy_above_hull_meV_per_atom": 0, "magnetic_order": "none"}, "notes_on_the_results": {"notes": ["The rest of the states lies in shells that aren't named, such as most elements' outer s, or in no orbital, as between the atoms. At the conduction-band bottom it is so large that the named shells are a poor description. Most metals' empty p shells aren't projected on, so their neighbours' counts and shares take in part of that weight."]}, "run_times": {"this_property": ["Our DFT code, r²SCAN single point with density of states (12 atoms, 144 k-points, 1,152-point k-mesh for the density of states): 27 s on 16 vCPUs (Intel Xeon)."]}}